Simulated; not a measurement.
{"formula": "MnNi9Zn2", "space_group": "P4/mmm", "property": "optical response and colour of a metal", "method": {"name": "r²SCAN", "program": "dft", "known_error": "In our tests on 21 metals, its reflectance near 633 nm missed the measured one by 4 percentage points in the median, but by 19 to 28 in copper, TiN and AuAl₂, and in an earlier test by 38 in VN."}, "notes": ["The spectrum is that of independent particles, without local fields or spin–orbit coupling. The free electrons' damping isn't calculated, but taken as 0.1 eV. The transitions between bands are smeared by 0.1 eV, and their lifetimes, which would smooth peaks and dips, are left out.", "A reflectance is a flat surface's at normal incidence, and the colour is that of its mirror reflection in daylight. They and ε are means over polarisations. The film is free-standing and has that mean ε, and the sunlight is AM1.5G. The sphere is far smaller than the wavelength, and a value for a range is a mean over photon energy.", "These are the figures of the magnetic order that is given, and can change much with that order. The plasma energy and colour can be far off if the moments are false.", "The lowest plasmon is taken as the first energy at which ε₁ rises through zero with an ε₂ under 2, or under 5 if that zero is sharp. The strongest peak of energy loss can lie far higher. Over 8 eV ε₁ often grazes zero, so the plasmon can be many eV wide, and another zero could have counted. Its energy hasn't been tested against measurement.", "The remaining notes are on the crystal's structure and ground state.", "r²SCAN can give a metal moments that are too large, or that the real one lacks, and can choose the wrong order."], "caution": "The crystal's structure or ground state is in some doubt; see the notes after the results.", "values": {"unscreened_plasma_energy_of_free_electrons_eV": 5.12, "least_unscreened_plasma_energy_over_polarisations_eV": 4.93, "polarisation_of_plasmon_and_onset": "none, as they are those of the mean ε", "lowest_plasmon_eV": 11.27, "interband_onset_eV": null, "reflectance_percent": {"450 nm": 58, "550 nm": 62, "633 nm": 67, "650 nm": 67}, "permittivity_at_633_nm": {"ε1": -11, "ε2": 22}, "interband_ε2": {"0.5 eV": 49, "0.75 eV": 55, "1 eV": 47, "1.25 eV": 31, "1.5 eV": 25, "2 eV": 20, "3 eV": 13, "5 eV": 7.6}, "plasmonic_quality_−ε1/ε2_at_633_nm": 0.52, "colour_CIELAB": {"L*": 83, "a*": 1, "b*": 4, "C*": 4}, "sunlight_absorbed_by_an_opaque_piece_percent": 33, "daylight_through_a_10_nm_film_percent": 22, "width_of_hyperbolic_range_eV": 0.0, "absorption_of_a_small_sphere_in_water_um2_per_um3": {"400 to 700 nm": 16, "700 to 1350 nm": 4.2}, "mean_interband_ε2_from_800_to_2500_nm": 41}, "structure": {"cell": {"a": 3.542, "c": 10.563}, "sites": [["Mn", "1a", 0, 0, 0], ["Ni", "1c", 0.5, 0.5, 0], ["Ni", "2e", 0, 0.5, 0.5], ["Ni", "2h", 0.5, 0.5, 0.3331], ["Ni", "4i", 0, 0.5, 0.1673], ["Zn", "2g", 0, 0, 0.3346]], "relaxed_in": "r²SCAN", "starting_structure": "a calculated one from the Alexandria database"}, "ground_state": {"method": "r²SCAN", "program": "dft", "energy_above_hull_meV_per_atom": 18, "magnetic_order": "ferromagnetic", "kind_of_order_is_decided_in_this_method": false}, "notes_on_the_results": {"notes": ["The free electrons' plasma energy is 5.12 eV (5.2 across c and 4.9 along c). With the transitions between bands, the lowest plasmon lies at 11.27 eV, where the mean ε₁ rises through zero and ε₂, with the free electrons' part, is 1.8.", "The mean ε₂ of the transitions between bands is already over 1 at 0.3 eV, the lowest energy that is looked at, so no onset is given. A clear window, in which it stays under 1 just above the plasmon, is looked for only where the plasmon lies under 5 eV.", "At 633 nm, depending on the polarisation, it reflects 65% across c and 69% along c, a contrast of 4 points.", "The absorption of a small sphere of it in water has no strong, clear peak between 0.5 and 5 eV, but rises to 69 μm² per μm³ by 5 eV. The sphere's plasmon needs ε₁ near −3.5 and a small ε₂.", "The remaining notes are on the crystal's structure and ground state.", "The magnetic order is undecided, since the lowest states are too close to rank with confidence."]}, "run_times": {"this_property": ["r²SCAN single point with independent-particle optics (12 atoms, 784 k-points, 196-point k-mesh for the optics, 200 bands, k·p interpolation between the k-points, spin-polarised): 66 s on 16 vCPUs (AMD EPYC)."]}}